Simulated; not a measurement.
{"series": "The Cu vacancy on Cu2Al3 (D513)", "what_changes": "the face", "about": "These values are gathered from the members' own records, and the series may have further members that aren't given here. A pair of members is compared in the methods that have both. The methods disagree on it if two put it in opposite orders, each by more than any stated margin, and it's otherwise too close to tell if one is within that margin. Signs are counted likewise. A percentage is null where the mean size is within the margin. Agreement between methods doesn't show that they're right.", "quantities": [{"quantity": "its migration barrier in the easiest direction, in eV", "methods_and_checks": ["Plane-wave DFT, on the structures of each member's meta-GGA, which began from a learned potential's search. PBEsol and RPBE are single points. A migration barrier is the highest saddle of the lowest route found on which the defect advances without end, over the lowest form that has the same atoms, which needn't lie on that route. The faces are bare and relaxed, and are ideal cuts unless a note says otherwise. A plane's energy here is the mean of an ideal cut's two sides, so a single face of another plane can be lower. This method missed its lab check. The main method differed from 11 measured barriers of a metal's own adatom, on faces of Al, Cu, Ir, Rh and W, by 22% on average (9 too high), and gave no value for 1 more. Our limit for passing is 20%. Vacancies, formation energies and compounds' faces are unchecked."], "members": [{"member": "(0001)", "note": "Its cell has 90 sites. In r²SCAN the Cu vacancy on (0001) rests at 0 K as Al vacancy and Al on Cu's site, which is 0.18 eV lower, and its barrier counts from there. We chose this cut among ideal ones. In r²SCAN the Al adatom on (0001) forms for under 0.15 eV, so in equilibrium this face wouldn't stay as it was cut. In r²SCAN the Cu adatom on (0001) forms for under 0.15 eV, so in equilibrium this face wouldn't stay as it was cut.", "r²SCAN": 1.38, "PBEsol": 1.08, "RPBE": 1.22}, {"member": "(0001), in a rearranged cut", "note": "Its cell has 90 sites. In r²SCAN the Cu vacancy on (0001) rests at 0 K as Al vacancy and Al on Cu's site, which is 0.27 eV lower, and its barrier counts from there. Its face's top atoms have shifted, to a form that DFT puts under the ideal cut. In r²SCAN the Al adatom on (0001) forms for under 0.15 eV, so in equilibrium this face wouldn't stay in this form. In r²SCAN the Cu adatom on (0001) forms for under 0.15 eV, so in equilibrium this face wouldn't stay in this form.", "r²SCAN": 1.23, "PBEsol": 0.97, "RPBE": 1.15}, {"member": "(10-10)", "note": "Its cell has 84 sites. In r²SCAN the Cu vacancy on (10-10) rests at 0 K as Cu vacancy, Al on Cu's site and Cu on Al's site, which is 0.08 eV lower, and its barrier counts from there. From the route's own lowest form its barrier is 1.02 eV in r²SCAN. In r²SCAN the Al adatom on (10-10) forms for under 0.15 eV, so in equilibrium this face wouldn't stay as it was cut. In r²SCAN the Cu vacancy on (10-10) forms for under 0.15 eV, so in equilibrium this face wouldn't stay as it was cut.", "r²SCAN": 1.1, "PBEsol": 1.04, "RPBE": 0.8}, {"member": "(11-20)", "note": "Its cell has 100 sites. In r²SCAN the Al adatom on (11-20) forms for under 0.15 eV, so in equilibrium this face wouldn't stay as it was cut. In r²SCAN the Cu adatom on (11-20) forms for under 0.15 eV, so in equilibrium this face wouldn't stay as it was cut.", "r²SCAN": 1.28, "PBEsol": 1.18, "RPBE": 0.94}], "agreement": {"margin": 0.05, "all methods": {"on_each_member's_sign": {"agree": 4, "disagree": 0}, "on_each_pair's_order": {"agree": 2, "disagree": 3, "too_close_to_tell": 1}}, "PBEsol against r²SCAN": {"on_each_member's_sign": {"agree": 4, "disagree": 0}, "on_each_pair's_order": {"agree": 2, "disagree": 2, "too_close_to_tell": 2}, "mean_difference": -0.18, "mean_absolute_difference_as_percent_of_the_mean_size": 14.4, "mean_absolute_difference_in_changes_between_members_as_percent_of_their_mean_size": 98.9}, "RPBE against r²SCAN": {"on_each_member's_sign": {"agree": 4, "disagree": 0}, "on_each_pair's_order": {"agree": 5, "disagree": 0, "too_close_to_tell": 1}, "mean_difference": -0.22, "mean_absolute_difference_as_percent_of_the_mean_size": 17.6, "mean_absolute_difference_in_changes_between_members_as_percent_of_their_mean_size": 103.4}}}, {"quantity": "its activation energy in the easiest direction, with its effective formation from the bulk at the exact composition, in eV", "methods_and_checks": ["Plane-wave DFT, on the structures of each member's meta-GGA, which began from a learned potential's search. PBEsol and RPBE are single points. A migration barrier is the highest saddle of the lowest route found on which the defect advances without end, over the lowest form that has the same atoms, which needn't lie on that route. The faces are bare and relaxed, and are ideal cuts unless a note says otherwise. A plane's energy here is the mean of an ideal cut's two sides, so a single face of another plane can be lower. This method missed its lab check. The main method differed from 11 measured barriers of a metal's own adatom, on faces of Al, Cu, Ir, Rh and W, by 22% on average (9 too high), and gave no value for 1 more. Our limit for passing is 20%. Vacancies, formation energies and compounds' faces are unchecked."], "members": [{"member": "(0001)", "note": "Its cell has 90 sites. In r²SCAN the Cu vacancy on (0001) rests at 0 K as Al vacancy and Al on Cu's site, which is 0.18 eV lower, and its barrier counts from there. We chose this cut among ideal ones. In r²SCAN the Al adatom on (0001) forms for under 0.15 eV, so in equilibrium this face wouldn't stay as it was cut. In r²SCAN the Cu adatom on (0001) forms for under 0.15 eV, so in equilibrium this face wouldn't stay as it was cut.", "r²SCAN": 2.51, "PBEsol": 2.16, "RPBE": 2.07}, {"member": "(0001), in a rearranged cut", "note": "Its cell has 90 sites. In r²SCAN the Cu vacancy on (0001) rests at 0 K as Al vacancy and Al on Cu's site, which is 0.27 eV lower, and its barrier counts from there. Its face's top atoms have shifted, to a form that DFT puts under the ideal cut. In r²SCAN the Al adatom on (0001) forms for under 0.15 eV, so in equilibrium this face wouldn't stay in this form. In r²SCAN the Cu adatom on (0001) forms for under 0.15 eV, so in equilibrium this face wouldn't stay in this form.", "r²SCAN": 1.87, "PBEsol": 1.7, "RPBE": 1.68}, {"member": "(11-20)", "note": "Its cell has 100 sites. In r²SCAN the Al adatom on (11-20) forms for under 0.15 eV, so in equilibrium this face wouldn't stay as it was cut. In r²SCAN the Cu adatom on (11-20) forms for under 0.15 eV, so in equilibrium this face wouldn't stay as it was cut.", "r²SCAN": 1.76, "PBEsol": 1.61, "RPBE": 1.38}], "agreement": {"margin": 0.05, "all methods": {"on_each_member's_sign": {"agree": 3, "disagree": 0}, "on_each_pair's_order": {"agree": 3, "disagree": 0}}, "PBEsol against r²SCAN": {"on_each_member's_sign": {"agree": 3, "disagree": 0}, "on_each_pair's_order": {"agree": 3, "disagree": 0}, "mean_difference": -0.223, "mean_absolute_difference_as_percent_of_the_mean_size": 10.9, "mean_absolute_difference_in_changes_between_members_as_percent_of_their_mean_size": 26.7}, "RPBE against r²SCAN": {"on_each_member's_sign": {"agree": 3, "disagree": 0}, "on_each_pair's_order": {"agree": 3, "disagree": 0}, "mean_difference": -0.337, "mean_absolute_difference_as_percent_of_the_mean_size": 16.4, "mean_absolute_difference_in_changes_between_members_as_percent_of_their_mean_size": 33.3}}}]}